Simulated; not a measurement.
{"formula": "Ca(SCN)2·4H2O", "space_group": "P3_221", "property": "Bader charges", "method": {"name": "r²SCAN+rVV10, with Bader's analysis of the density", "program": "our DFT code", "known_error": "In our tests on over 100 crystals, our DFT code's and VASP's mean charges of an element differed by 0.01 e in the median, and by about 0.3 e at most, in perchlorates, where our DFT code's match a calculation with all the electrons."}, "notes": ["A Bader charge is not an oxidation state: in a salt it's usually smaller, and in an alloy it also counts how the atoms share the space.", "Our own script averages the atoms' charges, and gives any maximum of the density on a bond between two like atoms of a non-metal or metalloid to those atoms.", "The remaining notes are on the crystal's structure and ground state.", "The gap in r²SCAN+rVV10 is typically 20 to 30% too narrow, by our tests."], "structure": {"cell": {"a": 7.843, "c": 12.481}, "sites": [["Ca", "3a", 0.0017, 0, "2/3"], ["C", "6c", 0.2216, 0.7418, 0.782], ["O", "6c", 0.0154, 0.8167, 0.493], ["O", "6c", 0.0203, 0.3152, 0.6772], ["N", "6c", 0.1358, 0.7986, 0.7303], ["H", "6c", 0.0785, 0.423, 0.9622], ["H", "6c", 0.1002, 0.7917, 0.1552], ["H", "6c", 0.1159, 0.4331, 0.639], ["H", "6c", 0.1244, 0.7898, 0.4965], ["S", "6c", 0.3249, 0.66, 0.1915]], "relaxed_in": "r²SCAN+rVV10", "starting_structure": "a measured one from the Crystallography Open Database"}, "values": {"mean_charges_e": {"Ca": 1.69, "C": 0.57, "O": -1.24, "N": -1.41, "H": 0.6, "S": 0.08}, "mean_basin_volumes_Å3": {"Ca": 11.9, "C": 10.5, "O": 17.1, "N": 19.8, "H": 2.3, "S": 29.1}}, "ground_state": {"method": "r²SCAN+rVV10", "program": "our DFT code", "energy_above_hull_meV_per_atom": 120, "magnetic_order": "none"}, "run_times": {"this_property": ["Our DFT code, r²SCAN+rVV10 single point with Bader charges (57 atoms, 75 k-points): 31 s on 16 vCPUs (AMD EPYC)."]}}